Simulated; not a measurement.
{"formula": "Pd6Au5Te", "space_group": "Immm", "property": "Bader charges", "method": {"name": "r²SCAN, with Bader's analysis of the density", "program": "our DFT code", "known_error": "In our tests on over 100 crystals, our DFT code's and VASP's mean charges of an element differed by 0.01 e in the median, and by about 0.3 e at most, in perchlorates, where our DFT code's match a calculation with all the electrons."}, "notes": ["A Bader charge is not an oxidation state: in a salt it's usually smaller, and in an alloy it also counts how the atoms share the space.", "Our own script averages the atoms' charges, and gives any maximum of the density on a bond between two like atoms of a non-metal or metalloid to those atoms.", "Electrons between the atoms, as in an electride, count as an atom's unless the density has a maximum there.", "The values leave out spin–orbit coupling."], "structure": {"cell": {"a": 4.338, "b": 7.218, "c": 12.78}, "sites": [["Pd", "4g", 0, 0.2742, 0], ["Pd", "8l", 0, 0.2346, 0.3411], ["Au", "2b", 0, 0.5, 0.5], ["Au", "4i", 0, 0, 0.1587], ["Au", "4j", 0.5, 0, 0.3097], ["Te", "2c", 0.5, 0.5, 0]], "relaxed_in": "r²SCAN", "starting_structure": "a calculated one from the Alexandria database"}, "values": {"mean_charges_e": {"Pd": 0.03, "Au": -0.13, "Te": 0.5}, "mean_basin_volumes_Å3": {"Pd": 15.4, "Au": 18.0, "Te": 17.5}}, "ground_state": {"method": "r²SCAN", "program": "our DFT code", "energy_above_hull_meV_per_atom": 14, "magnetic_order": "none"}, "run_times": {"this_property": ["Our DFT code, r²SCAN single point with Bader charges (12 atoms, 480 k-points): 32 s on 16 vCPUs (Intel Xeon)."]}}